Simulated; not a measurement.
{"material": "amorphous Al₀.₈Si₀.₂O₁.₆ on InGaAs₂", "family": "amorphous insulators on silicon, germanium and other cubic channels", "design": {"channel": "InGaAs2", "host": "Al", "guest": "Si", "share": 0.2, "nitrogen": 0}, "what": "one cell of amorphous Al₀.₈Si₀.₂O₁.₆", "formula": "Al36O72Si9", "method": "Quenched from the melt with the learned potential PET-MAD, which also gave the vibrations, and relaxed with its cell in r²SCAN (our DFT code). The gap with vibrations is from one snapshot, so its difference from the gap at rest is noisy. A gap is at Γ. It passes over one filled level for every 20 anions, and up to as many empty ones that are spread over fewer than ten atoms. Our DFT code is version 0.2.0, and VASP is version 6.6.1, in our patched build r10. PET-MAD gives forces in two ways, as the gradient of its energy and by a quicker direct prediction, which needn't agree with it. This cell was quenched with the gradient, and the glasses in the method's own check against measurements with the direct forces. The optical permittivity is from r²SCAN in VASP.", "check_against_measurements": {"summary": "This method failed its check, against internal photoemission from one group on 12 channels and photoemission from seven groups on silicon. Between channels, a change in the insulator's conduction edge over the channel's valence edge was 0.68 eV off (root mean square), where 0.5 was allowed and predicting no change gives 0.70. A change of insulator was 0.69 eV off for electrons, against 0.64, and 0.87 for holes, against 0.92. Without silica, both were about twice as far off as predicting no change. Against internal photoemission, the conduction edges of insulators other than silica lay 0.5 eV too low on silicon, on average, and 0.5 eV too high on germanium. Barriers for holes were 0.7 eV too high on average, and Al₂O₃'s and HfO₂'s on silicon 0.9 to 2.3 eV too high. Nine of the alloy channels weren't compared, SiGe among them. The channel's gap, which the barrier for electrons subtracts, is unchecked, as are the density, the permittivity and the bonds.", "properties": {}}, "caveats": ["By our own rule, a cell is partly crystallised if its cations' strongest Bragg peak is over half a perfect crystal's. Glassy ones have 0.15 to 0.4 of it, and some lie between.", "The hybrid's gaps of these glasses can miss those of real films by about 2 eV either way. Silica's is 9.9 eV against a measured 8.9 (Afanas'ev and Stesmans, 2000)."], "quench_ps": 13.8, "partly_crystallised": false, "density_g_cm3": 2.569, "optical_permittivity_zz": 2.421, "gap_ev": {"r2scan": 4.646, "hse06": 5.751, "dielectric_dependent_pbe0": 8.155, "dielectric_dependent_pbe0_with_vibrations": 8.1}, "cations": {"Al": {"anions_around": 4.361, "median_bond_angstrom": 1.794}, "Si": {"anions_around": 4.0, "median_bond_angstrom": 1.619}}, "largest_force_left_ev_angstrom": 0.034, "structure_from_learned_potential": {"lattice_angstrom": [[11.599, 0.0, 0.0], [0.0, 11.599, 0.0], [0.0, 0.0, 11.599]], "sites_fractional": [["O", 0.3562, 0.5251, 0.0428], ["O", 0.1577, 0.3321, 0.3305], ["O", 0.7927, 0.7413, 0.9407], ["O", 0.108, 0.2996, 0.0188], ["Al", 0.4459, 0.6927, 0.5055], ["O", 0.2943, 0.5391, 0.287], ["O", 0.0205, 0.0997, 0.9358], ["Al", 0.8312, 0.5802, 0.1967], ["Al", 0.8025, 0.9788, 0.6388], ["Al", 0.4116, 0.3628, 0.0537], ["O", 0.6164, 0.077, 0.1306], ["Al", 0.5785, 0.0136, 0.8143], ["Al", 0.0045, 0.619, 0.417], ["O", 0.274, 0.8945, 0.7829], ["Al", 0.8988, 0.486, 0.5846], ["O", 0.2852, 0.4751, 0.7599], ["Al", 0.6979, 0.7773, 0.2944], ["Al", 0.432, 0.6397, 0.9743], ["Al", 0.9386, 0.3148, 0.7709], ["Al", 0.121, 0.3242, 0.1746], ["O", 0.7649, 0.5484, 0.5586], ["O", 0.8567, 0.0735, 0.534], ["O", 0.7572, 0.2584, 0.2513], ["O", 0.7206, 0.6858, 0.4098], ["Al", 0.3875, 0.8447, 0.8682], ["Al", 0.2386, 0.5277, 0.1414], ["O", 0.8241, 0.9728, 0.08], ["O", 0.0231, 0.8724, 0.2323], ["O", 0.796, 0.8747, 0.5266], ["O", 0.4257, 0.204, 0.0573], ["O", 0.0922, 0.2655, 0.7934], ["Al", 0.7918, 0.7176, 0.5451], ["O", 0.4822, 0.3967, 0.6674], ["Si", 0.2076, 0.9592, 0.6817], ["Si", 0.4404, 0.8784, 0.3256], ["O", 0.498, 0.1631, 0.54], ["Al", 0.3008, 0.6164, 0.7317], ["Al", 0.9158, 0.2054, 0.5718], ["O", 0.8853, 0.5372, 0.0615], ["O", 0.5568, 0.8143, 0.291], ["O", 0.3923, 0.7816, 0.0151], ["O", 0.3652, 0.7634, 0.3823], ["O", 0.6824, 0.038, 0.916], ["O", 0.5334, 0.7935, 0.5594], ["O", 0.4702, 0.1189, 0.7899], ["Al", 0.5277, 0.1899, 0.1693], ["Si", 0.6924, 0.9977, 0.0476], ["O", 0.9494, 0.6963, 0.8112], ["O", 0.279, 0.0696, 0.6274], ["O", 0.0573, 0.5547, 0.9158], ["O", 0.4435, 0.9787, 0.42], ["O", 0.6145, 0.8717, 0.0586], ["Si", 0.526, 0.0959, 0.4208], ["Al", 0.1752, 0.7264, 0.5747], ["Si", 0.0447, 0.7452, 0.1851], ["O", 0.9899, 0.4932, 0.7074], ["Si", 0.884, 0.2167, 0.2852], ["O", 0.1489, 0.6575, 0.7149], ["O", 0.2891, 0.3589, 0.1656], ["O", 0.8742, 0.3415, 0.6281], ["O", 0.6169, 0.3889, 0.4221], ["Al", 0.6053, 0.8373, 0.6754], ["Al", 0.6732, 0.7291, 0.0339], ["O", 0.7958, 0.8877, 0.3015], ["Al", 0.7911, 0.9934, 0.4143], ["O", 0.6568, 0.0553, 0.4129], ["O", 0.9413, 0.6755, 0.54], ["O", 0.4238, 0.9861, 0.9584], ["O", 0.1455, 0.6748, 0.4334], ["O", 0.0996, 0.044, 0.7205], ["O", 0.8825, 0.9302, 0.7652], ["O", 0.9113, 0.3654, 0.9052], ["O", 0.9011, 0.1635, 0.7294], ["O", 0.3107, 0.2629, 0.6981], ["Al", 0.0011, 0.4332, 0.0039], ["Al", 0.8967, 0.9522, 0.2081], ["Al", 0.4588, 0.9012, 0.0802], ["Al", 0.6567, 0.3663, 0.2745], ["O", 0.8876, 0.0755, 0.2993], ["O", 0.5253, 0.8673, 0.8017], ["Al", 0.9254, 0.6553, 0.9687], ["Al", 0.9699, 0.0518, 0.8047], ["O", 0.3675, 0.3696, 0.4482], ["Al", 0.0565, 0.3304, 0.4407], ["O", 0.9838, 0.2632, 0.2016], ["Al", 0.6733, 0.5382, 0.4347], ["O", 0.5763, 0.6274, 0.9948], ["O", 0.7419, 0.4966, 0.2858], ["O", 0.9619, 0.6484, 0.2696], ["Al", 0.4923, 0.4105, 0.5144], ["Si", 0.1162, 0.1996, 0.9211], ["O", 0.6591, 0.9842, 0.6853], ["Al", 0.4074, 0.1501, 0.6534], ["O", 0.3201, 0.6686, 0.5897], ["O", 0.1784, 0.6957, 0.1952], ["Si", 0.3794, 0.3744, 0.7599], ["O", 0.7337, 0.7516, 0.6947], ["O", 0.3859, 0.9247, 0.2076], ["O", 0.0052, 0.7423, 0.0555], ["O", 0.0787, 0.2389, 0.5631], ["Al", 0.8313, 0.7902, 0.8026], ["O", 0.5208, 0.565, 0.4814], ["O", 0.2429, 0.1479, 0.906], ["O", 0.0967, 0.4734, 0.1315], ["Al", 0.2532, 0.6776, 0.3266], ["O", 0.922, 0.2598, 0.4166], ["Al", 0.1703, 0.191, 0.678], ["Al", 0.389, 0.1339, 0.9277], ["O", 0.3829, 0.6836, 0.8332], ["O", 0.4906, 0.1759, 0.3121], ["O", 0.7411, 0.7001, 0.1684], ["Si", 0.0421, 0.5943, 0.7825], ["O", 0.4139, 0.3441, 0.8937], ["O", 0.5458, 0.3486, 0.1636], ["O", 0.1625, 0.8711, 0.586], ["O", 0.0009, 0.4727, 0.4621], ["Al", 0.3013, 0.3874, 0.3219]]}, "structure_after_r2scan": {"lattice_angstrom": [[11.249, 0.093, 0.04], [0.093, 11.745, 0.119], [0.04, 0.119, 11.629]], "sites_fractional": [["O", 0.3544, 0.5239, 0.0389], ["O", 0.1596, 0.3311, 0.3316], ["O", 0.7888, 0.7437, 0.9445], ["O", 0.1058, 0.2962, 0.0197], ["Al", 0.44, 0.7022, 0.5066], ["O", 0.3026, 0.5336, 0.2828], ["O", 0.0194, 0.0959, 0.9414], ["Al", 0.8329, 0.5822, 0.1968], ["Al", 0.8027, 0.9848, 0.6457], ["Al", 0.4143, 0.3662, 0.0562], ["O", 0.638, 0.0879, 0.1282], ["Al", 0.5697, 0.0095, 0.8289], ["Al", 0.0045, 0.6158, 0.4156], ["O", 0.2661, 0.8882, 0.777], ["Al", 0.8972, 0.4701, 0.5917], ["O", 0.2748, 0.4723, 0.7545], ["Al", 0.7076, 0.7829, 0.2991], ["Al", 0.4276, 0.6416, 0.9736], ["Al", 0.9238, 0.2976, 0.7816], ["Al", 0.1232, 0.3229, 0.1751], ["O", 0.777, 0.5565, 0.5622], ["O", 0.8558, 0.0748, 0.535], ["O", 0.7503, 0.2606, 0.2588], ["O", 0.7325, 0.6916, 0.4156], ["Al", 0.3817, 0.8243, 0.8472], ["Al", 0.2356, 0.5276, 0.1413], ["O", 0.8343, 0.9628, 0.0838], ["O", 0.0371, 0.8669, 0.2269], ["O", 0.7977, 0.8793, 0.5351], ["O", 0.4413, 0.2138, 0.0572], ["O", 0.085, 0.2575, 0.7962], ["Al", 0.8038, 0.7244, 0.5507], ["O", 0.4818, 0.4008, 0.6687], ["Si", 0.2023, 0.9564, 0.6742], ["Si", 0.4375, 0.8804, 0.3166], ["O", 0.4953, 0.157, 0.5319], ["Al", 0.2944, 0.612, 0.7221], ["Al", 0.9122, 0.203, 0.5743], ["O", 0.878, 0.5349, 0.0613], ["O", 0.5639, 0.8231, 0.2949], ["O", 0.3854, 0.7895, 0.9974], ["O", 0.3661, 0.7644, 0.3748], ["O", 0.6955, 0.0269, 0.9129], ["O", 0.5217, 0.8053, 0.5612], ["O", 0.4785, 0.1292, 0.7845], ["Al", 0.5464, 0.1988, 0.1684], ["Si", 0.7009, 0.9969, 0.0478], ["O", 0.9388, 0.6855, 0.8108], ["O", 0.2792, 0.0674, 0.6282], ["O", 0.0541, 0.5465, 0.9155], ["O", 0.4312, 0.9838, 0.4043], ["O", 0.6134, 0.8774, 0.0631], ["Si", 0.5213, 0.094, 0.4124], ["Al", 0.1427, 0.7268, 0.5684], ["Si", 0.0493, 0.7408, 0.1801], ["O", 0.9913, 0.4886, 0.7059], ["Si", 0.8821, 0.2163, 0.2888], ["O", 0.141, 0.6591, 0.7158], ["O", 0.291, 0.3569, 0.1655], ["O", 0.8643, 0.3325, 0.638], ["O", 0.6229, 0.3987, 0.432], ["Al", 0.6044, 0.845, 0.671], ["Al", 0.671, 0.736, 0.0426], ["O", 0.812, 0.8862, 0.3108], ["Al", 0.7953, 0.9922, 0.4185], ["O", 0.6549, 0.0481, 0.4059], ["O", 0.9656, 0.6948, 0.5391], ["O", 0.4494, 0.0086, 0.9535], ["O", 0.1485, 0.6687, 0.4245], ["O", 0.095, 0.0421, 0.7213], ["O", 0.8852, 0.924, 0.7683], ["O", 0.901, 0.3597, 0.9097], ["O", 0.8895, 0.152, 0.7353], ["O", 0.308, 0.2617, 0.6937], ["Al", 0.9946, 0.4279, 0.0043], ["Al", 0.9081, 0.9527, 0.2123], ["Al", 0.4523, 0.9067, 0.0644], ["Al", 0.6561, 0.3759, 0.2831], ["O", 0.8925, 0.0766, 0.3005], ["O", 0.5229, 0.8635, 0.8007], ["Al", 0.9221, 0.651, 0.9683], ["Al", 0.9665, 0.0441, 0.8141], ["O", 0.3695, 0.3749, 0.4511], ["Al", 0.0565, 0.3294, 0.4419], ["O", 0.982, 0.2649, 0.2036], ["Al", 0.6792, 0.5474, 0.4398], ["O", 0.5727, 0.6351, 0.0083], ["O", 0.7453, 0.5023, 0.2919], ["O", 0.9648, 0.6464, 0.2675], ["Al", 0.4922, 0.4227, 0.518], ["Si", 0.1159, 0.1958, 0.9255], ["O", 0.6552, 0.9866, 0.6914], ["Al", 0.4101, 0.1491, 0.6506], ["O", 0.3089, 0.6716, 0.5841], ["O", 0.1861, 0.6856, 0.1868], ["Si", 0.3729, 0.372, 0.7562], ["O", 0.7313, 0.7512, 0.6945], ["O", 0.3811, 0.9169, 0.1951], ["O", 0.0062, 0.7351, 0.0523], ["O", 0.0759, 0.2375, 0.5656], ["Al", 0.8256, 0.7891, 0.8054], ["O", 0.5225, 0.5757, 0.4858], ["O", 0.2476, 0.1471, 0.9101], ["O", 0.0928, 0.4692, 0.1311], ["Al", 0.2607, 0.6709, 0.3217], ["O", 0.9184, 0.2609, 0.4192], ["Al", 0.1678, 0.1861, 0.6813], ["Al", 0.4009, 0.1561, 0.9238], ["O", 0.3815, 0.671, 0.8266], ["O", 0.4911, 0.1809, 0.3064], ["O", 0.7446, 0.7054, 0.1739], ["Si", 0.0378, 0.5871, 0.7823], ["O", 0.4058, 0.3358, 0.8904], ["O", 0.5487, 0.3594, 0.1686], ["O", 0.1544, 0.8723, 0.5796], ["O", 0.9968, 0.4711, 0.4657], ["Al", 0.3079, 0.3839, 0.3208]]}, "run_times": ["r²SCAN and HSE06 on the channel's crystal in our DFT code (8 atoms): 279 s on 16 vCPUs (AMD EPYC).", "melt and quench of the insulator on the channel with PET-MAD, 10 runs (269 atoms): 1,323 to 1,539 s each on 16 vCPUs (AMD EPYC).", "r²SCAN relaxation of the stack in our DFT code, 10 runs (269 atoms): 243 to 863 s each on 16 vCPUs (AMD EPYC, Intel Xeon).", "melt, quench and vibrations of the glass with PET-MAD, on its energy's gradient, 6 runs (117 atoms): 5,749 to 5,872 s each on 4 vCPUs (AMD EPYC).", "r²SCAN relaxation of the glass in our DFT code, 6 runs (117 atoms): 71 to 146 s each on 16 vCPUs (AMD EPYC).", "levels of the glass in our DFT code, once with HSE06 and twice with dielectric-dependent PBE0, 6 runs (117 atoms): 137 to 496 s each on 16 vCPUs (AMD EPYC, Intel Xeon)."]}